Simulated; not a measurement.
{"formula": "C6H4AgN3O3", "space_group": "P2_1/c", "property": "Bader charges", "method": {"name": "r²SCAN+rVV10, with Bader's analysis of the density", "program": "our DFT code", "known_error": "In our tests on over 100 crystals, our DFT code's and VASP's mean charges of an element differed by 0.01 e in the median, and by about 0.3 e at most, in perchlorates, where our DFT code's match a calculation with all the electrons."}, "notes": ["Sites are numbered by element in the order of the structure's list, and are given only where an element's atoms differ by 0.05 e or more.", "A Bader charge is not an oxidation state: in a salt it's usually smaller, and in an alloy it also counts how the atoms share the space.", "Our own script averages the atoms' charges, and gives any maximum of the density on a bond between two like atoms of a non-metal or metalloid to those atoms.", "The remaining notes are on the crystal's structure and ground state.", "Another structure of this formula may hold other molecules, as an isomer does, and then isn't a form of the same compound.", "r²SCAN+rVV10 puts Cu's and Ag's filled d levels too high, so such a compound's gap is typically 0.6 to 1.1 eV too narrow, and can close."], "caution": "The crystal's structure or ground state is in some doubt; see the notes after the results.", "structure": {"cell": {"a": 7.104, "b": 7.145, "c": 15.535, "beta": 108.16}, "sites": [["Ag", "4e", 0.2417, 0.1797, 0.1173], ["C", "4e", 0.0529, 0.1894, 0.9039], ["C", "4e", 0.1396, 0.0057, 0.3566], ["C", "4e", 0.1457, 0.1321, 0.4253], ["C", "4e", 0.2198, 0.6705, 0.8813], ["C", "4e", 0.3075, 0.5749, 0.0366], ["C", "4e", 0.3042, 0.7117, 0.9725], ["O", "4e", 0.2495, 0.1642, 0.7582], ["O", "4e", 0.4688, 0.0165, 0.8655], ["O", "4e", 0.4702, 0.5841, 0.7599], ["N", "4e", 0.0311, 0.5492, 0.6138], ["N", "4e", 0.229, 0.095, 0.5143], ["N", "4e", 0.417, 0.0885, 0.7875], ["H", "4e", 0.0737, 0.0445, 0.2864], ["H", "4e", 0.2185, 0.7741, 0.8304], ["H", "4e", 0.3686, 0.6526, 0.4945], ["H", "4e", 0.376, 0.5997, 0.1085]], "relaxed_in": "r²SCAN+rVV10", "starting_structure": "a measured one from the Crystallography Open Database"}, "values": {"mean_charges_e": {"Ag": 0.72, "C": 0.36, "O": -0.57, "N": -0.56, "H": 0.12}, "charges_of_unlike_sites_e": {"C1": 0.97, "C2": 0.04, "C3": 0.64, "C4": 0.01, "C5": 0.53, "C6": -0.01, "N1": -1.29, "N2": -1.26, "N3": 0.87}, "mean_basin_volumes_Å3": {"Ag": 20.4, "C": 9.8, "O": 15.1, "N": 12.6, "H": 5.9}}, "ground_state": {"method": "r²SCAN+rVV10", "program": "our DFT code", "energy_above_hull_meV_per_atom": 514, "magnetic_order": "none"}, "notes_on_the_results": {"notes": ["The remaining notes are on the crystal's structure and ground state.", "Another structure of this formula, a measured one (COD 2017939) in space group P-1, lies 290 meV per atom below the crystal."]}, "run_times": {"this_property": ["Our DFT code, r²SCAN+rVV10 single point with Bader charges (68 atoms, 60 k-points): 37 s on 16 vCPUs (AMD EPYC)."]}}